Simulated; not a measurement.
{"series": "O K edges: oxygen vacancies in amorphous In–Ga–Zn oxides with Ga:Zn = 1:2", "what_changes": "In's share of the cations, and the rate of cooling where the members' names differ in it", "about": "These values are gathered from the members' own records, and the series may have further members that aren't given here. A pair of members is compared in the methods that have both. The methods disagree on it if two put it in opposite orders, each by more than any stated margin, and it's otherwise too close to tell if one is within that margin. Signs are counted likewise. A percentage is null where the mean size is within the margin. Agreement between methods doesn't show that they're right.", "quantities": [{"quantity": "the mean over a film of the change from the perfect film in the edge of the most changed O within 4 Å at charge +2, in eV", "methods_and_checks": ["Plane-wave PAW DFT in VASP 6.6.1, with the potentials In_d, Ga_d_GW, Zn, O and H, at 450 eV, in a periodic amorphous cell of about 72 metal atoms, made self-consistent at the one k-point (¼, ¼, ¼). Each run begins with a rough one in PBEsol, which in a charged cell gives a BRMIX warning, as it starts from neutral atoms. Every run is a single point at a structure that r²SCAN relaxed in our DFT code, in a cell that a learned potential had quenched. A defect's structure is a minimum from a search about one site. It needn't be the lowest there, nor its charge the stable one. The cell has one defect for about 100 O, and a uniform background cancels any charge. Its O are matched to the perfect film's by the least movement, which also names any vacant site, and a distance from the defect is from the nearest of that site and its H. The O K edge is the absorption of X-rays by one O's 1s electron, in the dipole approximation, as the mean of three polarisations. The cell is made self-consistent, without spin, with a whole 1s electron or half of one taken from that O and from the cell, in the meta-GGA r²SCAN or LAK. With that density held, the empty levels are found at four special k-points. A line's energy is its level, plus the cost in total energy of the whole hole in the same functional, plus one constant for each method, which puts crystalline ZnO's highest peak at 537.6 eV, the median of seven published spectra, which span 1.1 eV. Lines are Gaussians, 1 eV wide at half height, and there are no vibrations or excitations of a second electron. Everything is for 528 to 548 eV. The edge is where the cross-section first reaches 0.25 Mb, the mean energy is weighted by it, and a peak is a maximum that stands out by 3% of the highest. An initial-state shift is the depth of r²SCAN's 1s level with no hole, less the mean in the perfect cell. For that, the levels of the half of the atoms that lie furthest from the defect are aligned with the perfect cell's. The O is the hydroxyl's, or at a vacancy the one within 4 Å whose level the vacancy changes most, up or down. It's compared with the O at the same site of the perfect film. A film's spectrum would be the mean over all its O. In, Ga and Zn count as bonded to O within 2.65, 2.35 and 2.5 Å, and to H within 2.45, 2.2 and 2.25, and H to O within 1.3. At three sites in r²SCAN with a whole hole, a 3×3×3 mesh in place of the four k-points changed the cross-section by 1% on average, and moved the edge and peaks by at most 0.1 eV, though a faint peak can come or go. No larger cell was tried, and no second code has repeated a spectrum. Six measured peaks of crystalline β-Ga₂O₃, In₂O₃ and Mg(OH)₂ were compared with our nearest ones. On the scale that we had fixed beforehand, from the highest peaks of ZnO and MgO, r²SCAN's with a whole hole were 1.0 eV off on average, or 30% of the peaks' spacing, which misses our bar of 15%. That matched different peaks of MgO, so after seeing the spectra we set the scale here on ZnO alone. On it the miss is 0.5 eV (15%) with a whole hole in either functional, which is no fresh test. Half a hole does as well on the oxides, but gives no separate first peak in the hydroxide. The heights weren't checked, and we found no measured spectrum of a film like these or of a defect. Sites with no such form, which can be most of them, give no value. Two sites that lead to one form count once, and a quantity is over those that have it in all its methods. The methods share their atoms, so they can agree on a difference that is only the sample's scatter."], "members": [{"member": "In:Ga:Zn = 0:1:2, cooled at 30 K/ps", "note": "Over 31 values, with a standard error of about 0.08. In 6, the form lies over another that a wider search found at its site. In 18, the form leaves a lasting rearrangement of the film.", "r²SCAN, whole hole": -0.08, "r²SCAN, half a hole": -0.12, "LAK, whole hole": -0.14}, {"member": "In:Ga:Zn = 1:3:6, cooled at 10 K/ps", "note": "Over 37 values, with a standard error of about 0.07. In 10, the form lies over another that a wider search found at its site. In 20, the form leaves a lasting rearrangement of the film. In 1, the form relaxes to another structure in HSE06.", "r²SCAN, whole hole": -0.13, "r²SCAN, half a hole": -0.17, "LAK, whole hole": -0.17}, {"member": "In:Ga:Zn = 1:1:2, cooled at 30 K/ps", "note": "Over 35 values, with a standard error of about 0.08. In 18, the form leaves a lasting rearrangement of the film. In 1, the form relaxes to another structure in HSE06. In 6, the form lies over another that a wider search found at its site.", "r²SCAN, whole hole": -0.21, "r²SCAN, half a hole": -0.25, "LAK, whole hole": -0.26}, {"member": "In:Ga:Zn = 2:1:2, cooled at 10 K/ps", "note": "Over 31 values, with a standard error of about 0.09. In 12, the form leaves a lasting rearrangement of the film. In 7, the form lies over another that a wider search found at its site.", "r²SCAN, whole hole": -0.14, "r²SCAN, half a hole": -0.19, "LAK, whole hole": -0.2}, {"member": "In:Ga:Zn = 3:1:2, cooled at 10 K/ps", "note": "Over 29 values, with a standard error of about 0.08. In 2, the form lies over another that a wider search found at its site. In 10, the form leaves a lasting rearrangement of the film. In 1, the form relaxes to another structure in HSE06.", "r²SCAN, whole hole": -0.07, "r²SCAN, half a hole": -0.11, "LAK, whole hole": -0.12}], "agreement": {"margin": 0.13, "all methods": {"on_each_member's_sign": {"agree": 2, "disagree": 0, "too_close_to_tell": 3}, "on_each_pair's_order": {"agree": 1, "disagree": 0, "too_close_to_tell": 9}}, "r²SCAN, half a hole against r²SCAN, whole hole": {"on_each_member's_sign": {"agree": 2, "disagree": 0, "too_close_to_tell": 3}, "on_each_pair's_order": {"agree": 1, "disagree": 0, "too_close_to_tell": 9}, "mean_difference": -0.042, "mean_absolute_difference_as_percent_of_the_mean_size": null, "mean_absolute_difference_in_changes_between_members_as_percent_of_their_mean_size": null}, "LAK, whole hole against r²SCAN, whole hole": {"on_each_member's_sign": {"agree": 2, "disagree": 0, "too_close_to_tell": 3}, "on_each_pair's_order": {"agree": 1, "disagree": 0, "too_close_to_tell": 9}, "mean_difference": -0.052, "mean_absolute_difference_as_percent_of_the_mean_size": null, "mean_absolute_difference_in_changes_between_members_as_percent_of_their_mean_size": null}}}, {"quantity": "the mean over a film of the change from the perfect film in the edge of the most changed O within 4 Å at charge 0, in eV", "methods_and_checks": ["Plane-wave PAW DFT in VASP 6.6.1, with the potentials In_d, Ga_d_GW, Zn, O and H, at 450 eV, in a periodic amorphous cell of about 72 metal atoms, made self-consistent at the one k-point (¼, ¼, ¼). Each run begins with a rough one in PBEsol, which in a charged cell gives a BRMIX warning, as it starts from neutral atoms. Every run is a single point at a structure that r²SCAN relaxed in our DFT code, in a cell that a learned potential had quenched. A defect's structure is a minimum from a search about one site. It needn't be the lowest there, nor its charge the stable one. The cell has one defect for about 100 O, and a uniform background cancels any charge. Its O are matched to the perfect film's by the least movement, which also names any vacant site, and a distance from the defect is from the nearest of that site and its H. The O K edge is the absorption of X-rays by one O's 1s electron, in the dipole approximation, as the mean of three polarisations. The cell is made self-consistent, without spin, with a whole 1s electron or half of one taken from that O and from the cell, in the meta-GGA r²SCAN or LAK. With that density held, the empty levels are found at four special k-points. A line's energy is its level, plus the cost in total energy of the whole hole in the same functional, plus one constant for each method, which puts crystalline ZnO's highest peak at 537.6 eV, the median of seven published spectra, which span 1.1 eV. Lines are Gaussians, 1 eV wide at half height, and there are no vibrations or excitations of a second electron. Everything is for 528 to 548 eV. The edge is where the cross-section first reaches 0.25 Mb, the mean energy is weighted by it, and a peak is a maximum that stands out by 3% of the highest. An initial-state shift is the depth of r²SCAN's 1s level with no hole, less the mean in the perfect cell. For that, the levels of the half of the atoms that lie furthest from the defect are aligned with the perfect cell's. The O is the hydroxyl's, or at a vacancy the one within 4 Å whose level the vacancy changes most, up or down. It's compared with the O at the same site of the perfect film. A film's spectrum would be the mean over all its O. In, Ga and Zn count as bonded to O within 2.65, 2.35 and 2.5 Å, and to H within 2.45, 2.2 and 2.25, and H to O within 1.3. At three sites in r²SCAN with a whole hole, a 3×3×3 mesh in place of the four k-points changed the cross-section by 1% on average, and moved the edge and peaks by at most 0.1 eV, though a faint peak can come or go. No larger cell was tried, and no second code has repeated a spectrum. Six measured peaks of crystalline β-Ga₂O₃, In₂O₃ and Mg(OH)₂ were compared with our nearest ones. On the scale that we had fixed beforehand, from the highest peaks of ZnO and MgO, r²SCAN's with a whole hole were 1.0 eV off on average, or 30% of the peaks' spacing, which misses our bar of 15%. That matched different peaks of MgO, so after seeing the spectra we set the scale here on ZnO alone. On it the miss is 0.5 eV (15%) with a whole hole in either functional, which is no fresh test. Half a hole does as well on the oxides, but gives no separate first peak in the hydroxide. The heights weren't checked, and we found no measured spectrum of a film like these or of a defect. Sites with no such form, which can be most of them, give no value. Two sites that lead to one form count once, and a quantity is over those that have it in all its methods. The methods share their atoms, so they can agree on a difference that is only the sample's scatter."], "members": [{"member": "In:Ga:Zn = 0:1:2, cooled at 30 K/ps", "note": "Over 28 values, with a standard error of about 0.06. In 7, the form leaves a lasting rearrangement of the film.", "r²SCAN, whole hole": -0.31, "r²SCAN, half a hole": -0.44, "LAK, whole hole": -0.3}, {"member": "In:Ga:Zn = 1:3:6, cooled at 10 K/ps", "note": "Over 33 values, with a standard error of about 0.05. In 4, the form leaves a lasting rearrangement of the film. In 1, the form lies over another that a wider search found at its site. In 3, the form is shallow in r²SCAN, and may ionise in a larger cell.", "r²SCAN, whole hole": -0.29, "r²SCAN, half a hole": -0.38, "LAK, whole hole": -0.28}, {"member": "In:Ga:Zn = 1:1:2, cooled at 30 K/ps", "note": "Over 32 values, with a standard error of about 0.07. In 6, the form leaves a lasting rearrangement of the film. In 1, the form relaxes to another structure in HSE06. In 1, the form is shallow in r²SCAN, and may ionise in a larger cell.", "r²SCAN, whole hole": -0.16, "r²SCAN, half a hole": -0.22, "LAK, whole hole": -0.16}, {"member": "In:Ga:Zn = 2:1:2, cooled at 10 K/ps", "note": "Over 27 values, with a standard error of about 0.07. In 5, the form is shallow in r²SCAN, and may ionise in a larger cell. In 1, the form leaves a lasting rearrangement of the film.", "r²SCAN, whole hole": -0.25, "r²SCAN, half a hole": -0.32, "LAK, whole hole": -0.26}, {"member": "In:Ga:Zn = 3:1:2, cooled at 10 K/ps", "note": "Over 24 values, with a standard error of about 0.08. In 8, the form is shallow in r²SCAN, and may ionise in a larger cell. In 6, the form leaves a lasting rearrangement of the film.", "r²SCAN, whole hole": -0.32, "r²SCAN, half a hole": -0.43, "LAK, whole hole": -0.34}], "agreement": {"margin": 0.11, "all methods": {"on_each_member's_sign": {"agree": 5, "disagree": 0}, "on_each_pair's_order": {"agree": 3, "disagree": 0, "too_close_to_tell": 7}}, "r²SCAN, half a hole against r²SCAN, whole hole": {"on_each_member's_sign": {"agree": 5, "disagree": 0}, "on_each_pair's_order": {"agree": 3, "disagree": 0, "too_close_to_tell": 7}, "mean_difference": -0.092, "mean_absolute_difference_as_percent_of_the_mean_size": 34.6, "mean_absolute_difference_in_changes_between_members_as_percent_of_their_mean_size": null}, "LAK, whole hole against r²SCAN, whole hole": {"on_each_member's_sign": {"agree": 5, "disagree": 0}, "on_each_pair's_order": {"agree": 3, "disagree": 0, "too_close_to_tell": 7}, "mean_difference": -0.002, "mean_absolute_difference_as_percent_of_the_mean_size": 3.8, "mean_absolute_difference_in_changes_between_members_as_percent_of_their_mean_size": null}}}, {"quantity": "the mean over a film of the change from the perfect film in the mean energy of the most changed O within 4 Å at charge +2, in eV", "methods_and_checks": ["Plane-wave PAW DFT in VASP 6.6.1, with the potentials In_d, Ga_d_GW, Zn, O and H, at 450 eV, in a periodic amorphous cell of about 72 metal atoms, made self-consistent at the one k-point (¼, ¼, ¼). Each run begins with a rough one in PBEsol, which in a charged cell gives a BRMIX warning, as it starts from neutral atoms. Every run is a single point at a structure that r²SCAN relaxed in our DFT code, in a cell that a learned potential had quenched. A defect's structure is a minimum from a search about one site. It needn't be the lowest there, nor its charge the stable one. The cell has one defect for about 100 O, and a uniform background cancels any charge. Its O are matched to the perfect film's by the least movement, which also names any vacant site, and a distance from the defect is from the nearest of that site and its H. The O K edge is the absorption of X-rays by one O's 1s electron, in the dipole approximation, as the mean of three polarisations. The cell is made self-consistent, without spin, with a whole 1s electron or half of one taken from that O and from the cell, in the meta-GGA r²SCAN or LAK. With that density held, the empty levels are found at four special k-points. A line's energy is its level, plus the cost in total energy of the whole hole in the same functional, plus one constant for each method, which puts crystalline ZnO's highest peak at 537.6 eV, the median of seven published spectra, which span 1.1 eV. Lines are Gaussians, 1 eV wide at half height, and there are no vibrations or excitations of a second electron. Everything is for 528 to 548 eV. The edge is where the cross-section first reaches 0.25 Mb, the mean energy is weighted by it, and a peak is a maximum that stands out by 3% of the highest. An initial-state shift is the depth of r²SCAN's 1s level with no hole, less the mean in the perfect cell. For that, the levels of the half of the atoms that lie furthest from the defect are aligned with the perfect cell's. The O is the hydroxyl's, or at a vacancy the one within 4 Å whose level the vacancy changes most, up or down. It's compared with the O at the same site of the perfect film. A film's spectrum would be the mean over all its O. In, Ga and Zn count as bonded to O within 2.65, 2.35 and 2.5 Å, and to H within 2.45, 2.2 and 2.25, and H to O within 1.3. At three sites in r²SCAN with a whole hole, a 3×3×3 mesh in place of the four k-points changed the cross-section by 1% on average, and moved the edge and peaks by at most 0.1 eV, though a faint peak can come or go. No larger cell was tried, and no second code has repeated a spectrum. Six measured peaks of crystalline β-Ga₂O₃, In₂O₃ and Mg(OH)₂ were compared with our nearest ones. On the scale that we had fixed beforehand, from the highest peaks of ZnO and MgO, r²SCAN's with a whole hole were 1.0 eV off on average, or 30% of the peaks' spacing, which misses our bar of 15%. That matched different peaks of MgO, so after seeing the spectra we set the scale here on ZnO alone. On it the miss is 0.5 eV (15%) with a whole hole in either functional, which is no fresh test. Half a hole does as well on the oxides, but gives no separate first peak in the hydroxide. The heights weren't checked, and we found no measured spectrum of a film like these or of a defect. Sites with no such form, which can be most of them, give no value. Two sites that lead to one form count once, and a quantity is over those that have it in all its methods. The methods share their atoms, so they can agree on a difference that is only the sample's scatter."], "members": [{"member": "In:Ga:Zn = 0:1:2, cooled at 30 K/ps", "note": "Over 31 values, with a standard error of about 0.05. In 6, the form lies over another that a wider search found at its site. In 18, the form leaves a lasting rearrangement of the film.", "r²SCAN, whole hole": -0.05, "r²SCAN, half a hole": -0.09, "LAK, whole hole": -0.08}, {"member": "In:Ga:Zn = 1:3:6, cooled at 10 K/ps", "note": "Over 37 values, with a standard error of about 0.04. In 10, the form lies over another that a wider search found at its site. In 20, the form leaves a lasting rearrangement of the film. In 1, the form relaxes to another structure in HSE06.", "r²SCAN, whole hole": -0.08, "r²SCAN, half a hole": -0.11, "LAK, whole hole": -0.09}, {"member": "In:Ga:Zn = 1:1:2, cooled at 30 K/ps", "note": "Over 35 values, with a standard error of about 0.04. In 18, the form leaves a lasting rearrangement of the film. In 1, the form relaxes to another structure in HSE06. In 6, the form lies over another that a wider search found at its site.", "r²SCAN, whole hole": -0.03, "r²SCAN, half a hole": -0.09, "LAK, whole hole": -0.04}, {"member": "In:Ga:Zn = 2:1:2, cooled at 10 K/ps", "note": "Over 31 values, with a standard error of about 0.05. In 12, the form leaves a lasting rearrangement of the film. In 7, the form lies over another that a wider search found at its site.", "r²SCAN, whole hole": -0.05, "r²SCAN, half a hole": -0.09, "LAK, whole hole": -0.07}, {"member": "In:Ga:Zn = 3:1:2, cooled at 10 K/ps", "note": "Over 29 values, with a standard error of about 0.05. In 2, the form lies over another that a wider search found at its site. In 10, the form leaves a lasting rearrangement of the film. In 1, the form relaxes to another structure in HSE06.", "r²SCAN, whole hole": -0.07, "r²SCAN, half a hole": -0.1, "LAK, whole hole": -0.08}], "agreement": {"margin": 0.07, "all methods": {"on_each_member's_sign": {"agree": 1, "disagree": 0, "too_close_to_tell": 4}, "on_each_pair's_order": {"agree": 0, "disagree": 0, "too_close_to_tell": 10}}, "r²SCAN, half a hole against r²SCAN, whole hole": {"on_each_member's_sign": {"agree": 1, "disagree": 0, "too_close_to_tell": 4}, "on_each_pair's_order": {"agree": 0, "disagree": 0, "too_close_to_tell": 10}, "mean_difference": -0.04, "mean_absolute_difference_as_percent_of_the_mean_size": null, "mean_absolute_difference_in_changes_between_members_as_percent_of_their_mean_size": null}, "LAK, whole hole against r²SCAN, whole hole": {"on_each_member's_sign": {"agree": 1, "disagree": 0, "too_close_to_tell": 4}, "on_each_pair's_order": {"agree": 0, "disagree": 0, "too_close_to_tell": 10}, "mean_difference": -0.016, "mean_absolute_difference_as_percent_of_the_mean_size": null, "mean_absolute_difference_in_changes_between_members_as_percent_of_their_mean_size": null}}}, {"quantity": "the mean over a film of the change from the perfect film in the mean energy of the most changed O within 4 Å at charge 0, in eV", "methods_and_checks": ["Plane-wave PAW DFT in VASP 6.6.1, with the potentials In_d, Ga_d_GW, Zn, O and H, at 450 eV, in a periodic amorphous cell of about 72 metal atoms, made self-consistent at the one k-point (¼, ¼, ¼). Each run begins with a rough one in PBEsol, which in a charged cell gives a BRMIX warning, as it starts from neutral atoms. Every run is a single point at a structure that r²SCAN relaxed in our DFT code, in a cell that a learned potential had quenched. A defect's structure is a minimum from a search about one site. It needn't be the lowest there, nor its charge the stable one. The cell has one defect for about 100 O, and a uniform background cancels any charge. Its O are matched to the perfect film's by the least movement, which also names any vacant site, and a distance from the defect is from the nearest of that site and its H. The O K edge is the absorption of X-rays by one O's 1s electron, in the dipole approximation, as the mean of three polarisations. The cell is made self-consistent, without spin, with a whole 1s electron or half of one taken from that O and from the cell, in the meta-GGA r²SCAN or LAK. With that density held, the empty levels are found at four special k-points. A line's energy is its level, plus the cost in total energy of the whole hole in the same functional, plus one constant for each method, which puts crystalline ZnO's highest peak at 537.6 eV, the median of seven published spectra, which span 1.1 eV. Lines are Gaussians, 1 eV wide at half height, and there are no vibrations or excitations of a second electron. Everything is for 528 to 548 eV. The edge is where the cross-section first reaches 0.25 Mb, the mean energy is weighted by it, and a peak is a maximum that stands out by 3% of the highest. An initial-state shift is the depth of r²SCAN's 1s level with no hole, less the mean in the perfect cell. For that, the levels of the half of the atoms that lie furthest from the defect are aligned with the perfect cell's. The O is the hydroxyl's, or at a vacancy the one within 4 Å whose level the vacancy changes most, up or down. It's compared with the O at the same site of the perfect film. A film's spectrum would be the mean over all its O. In, Ga and Zn count as bonded to O within 2.65, 2.35 and 2.5 Å, and to H within 2.45, 2.2 and 2.25, and H to O within 1.3. At three sites in r²SCAN with a whole hole, a 3×3×3 mesh in place of the four k-points changed the cross-section by 1% on average, and moved the edge and peaks by at most 0.1 eV, though a faint peak can come or go. No larger cell was tried, and no second code has repeated a spectrum. Six measured peaks of crystalline β-Ga₂O₃, In₂O₃ and Mg(OH)₂ were compared with our nearest ones. On the scale that we had fixed beforehand, from the highest peaks of ZnO and MgO, r²SCAN's with a whole hole were 1.0 eV off on average, or 30% of the peaks' spacing, which misses our bar of 15%. That matched different peaks of MgO, so after seeing the spectra we set the scale here on ZnO alone. On it the miss is 0.5 eV (15%) with a whole hole in either functional, which is no fresh test. Half a hole does as well on the oxides, but gives no separate first peak in the hydroxide. The heights weren't checked, and we found no measured spectrum of a film like these or of a defect. Sites with no such form, which can be most of them, give no value. Two sites that lead to one form count once, and a quantity is over those that have it in all its methods. The methods share their atoms, so they can agree on a difference that is only the sample's scatter."], "members": [{"member": "In:Ga:Zn = 0:1:2, cooled at 30 K/ps", "note": "Over 28 values, with a standard error of about 0.03. In 7, the form leaves a lasting rearrangement of the film.", "r²SCAN, whole hole": 0.0, "r²SCAN, half a hole": -0.08, "LAK, whole hole": 0.0}, {"member": "In:Ga:Zn = 1:3:6, cooled at 10 K/ps", "note": "Over 33 values, with a standard error of about 0.03. In 4, the form leaves a lasting rearrangement of the film. In 1, the form lies over another that a wider search found at its site. In 3, the form is shallow in r²SCAN, and may ionise in a larger cell.", "r²SCAN, whole hole": -0.05, "r²SCAN, half a hole": -0.13, "LAK, whole hole": -0.05}, {"member": "In:Ga:Zn = 1:1:2, cooled at 30 K/ps", "note": "Over 32 values, with a standard error of about 0.04. In 6, the form leaves a lasting rearrangement of the film. In 1, the form relaxes to another structure in HSE06. In 1, the form is shallow in r²SCAN, and may ionise in a larger cell.", "r²SCAN, whole hole": 0.0, "r²SCAN, half a hole": -0.07, "LAK, whole hole": 0.0}, {"member": "In:Ga:Zn = 2:1:2, cooled at 10 K/ps", "note": "Over 27 values, with a standard error of about 0.04. In 5, the form is shallow in r²SCAN, and may ionise in a larger cell. In 1, the form leaves a lasting rearrangement of the film.", "r²SCAN, whole hole": -0.01, "r²SCAN, half a hole": -0.08, "LAK, whole hole": -0.01}, {"member": "In:Ga:Zn = 3:1:2, cooled at 10 K/ps", "note": "Over 24 values, with a standard error of about 0.04. In 8, the form is shallow in r²SCAN, and may ionise in a larger cell. In 6, the form leaves a lasting rearrangement of the film.", "r²SCAN, whole hole": -0.04, "r²SCAN, half a hole": -0.14, "LAK, whole hole": -0.04}], "agreement": {"margin": 0.06, "all methods": {"on_each_member's_sign": {"agree": 0, "disagree": 0, "too_close_to_tell": 5}, "on_each_pair's_order": {"agree": 0, "disagree": 0, "too_close_to_tell": 10}}, "r²SCAN, half a hole against r²SCAN, whole hole": {"on_each_member's_sign": {"agree": 0, "disagree": 0, "too_close_to_tell": 5}, "on_each_pair's_order": {"agree": 0, "disagree": 0, "too_close_to_tell": 10}, "mean_difference": -0.08, "mean_absolute_difference_as_percent_of_the_mean_size": null, "mean_absolute_difference_in_changes_between_members_as_percent_of_their_mean_size": null}, "LAK, whole hole against r²SCAN, whole hole": {"on_each_member's_sign": {"agree": 0, "disagree": 0, "too_close_to_tell": 5}, "on_each_pair's_order": {"agree": 0, "disagree": 0, "too_close_to_tell": 10}, "mean_difference": 0.0, "mean_absolute_difference_as_percent_of_the_mean_size": null, "mean_absolute_difference_in_changes_between_members_as_percent_of_their_mean_size": null}}}, {"quantity": "the mean over a film of the edge of the most changed O within 4 Å at charge +2, in eV", "methods_and_checks": ["Plane-wave PAW DFT in VASP 6.6.1, with the potentials In_d, Ga_d_GW, Zn, O and H, at 450 eV, in a periodic amorphous cell of about 72 metal atoms, made self-consistent at the one k-point (¼, ¼, ¼). Each run begins with a rough one in PBEsol, which in a charged cell gives a BRMIX warning, as it starts from neutral atoms. Every run is a single point at a structure that r²SCAN relaxed in our DFT code, in a cell that a learned potential had quenched. A defect's structure is a minimum from a search about one site. It needn't be the lowest there, nor its charge the stable one. The cell has one defect for about 100 O, and a uniform background cancels any charge. Its O are matched to the perfect film's by the least movement, which also names any vacant site, and a distance from the defect is from the nearest of that site and its H. The O K edge is the absorption of X-rays by one O's 1s electron, in the dipole approximation, as the mean of three polarisations. The cell is made self-consistent, without spin, with a whole 1s electron or half of one taken from that O and from the cell, in the meta-GGA r²SCAN or LAK. With that density held, the empty levels are found at four special k-points. A line's energy is its level, plus the cost in total energy of the whole hole in the same functional, plus one constant for each method, which puts crystalline ZnO's highest peak at 537.6 eV, the median of seven published spectra, which span 1.1 eV. Lines are Gaussians, 1 eV wide at half height, and there are no vibrations or excitations of a second electron. Everything is for 528 to 548 eV. The edge is where the cross-section first reaches 0.25 Mb, the mean energy is weighted by it, and a peak is a maximum that stands out by 3% of the highest. An initial-state shift is the depth of r²SCAN's 1s level with no hole, less the mean in the perfect cell. For that, the levels of the half of the atoms that lie furthest from the defect are aligned with the perfect cell's. The O is the hydroxyl's, or at a vacancy the one within 4 Å whose level the vacancy changes most, up or down. It's compared with the O at the same site of the perfect film. A film's spectrum would be the mean over all its O. In, Ga and Zn count as bonded to O within 2.65, 2.35 and 2.5 Å, and to H within 2.45, 2.2 and 2.25, and H to O within 1.3. At three sites in r²SCAN with a whole hole, a 3×3×3 mesh in place of the four k-points changed the cross-section by 1% on average, and moved the edge and peaks by at most 0.1 eV, though a faint peak can come or go. No larger cell was tried, and no second code has repeated a spectrum. Six measured peaks of crystalline β-Ga₂O₃, In₂O₃ and Mg(OH)₂ were compared with our nearest ones. On the scale that we had fixed beforehand, from the highest peaks of ZnO and MgO, r²SCAN's with a whole hole were 1.0 eV off on average, or 30% of the peaks' spacing, which misses our bar of 15%. That matched different peaks of MgO, so after seeing the spectra we set the scale here on ZnO alone. On it the miss is 0.5 eV (15%) with a whole hole in either functional, which is no fresh test. Half a hole does as well on the oxides, but gives no separate first peak in the hydroxide. The heights weren't checked, and we found no measured spectrum of a film like these or of a defect. Sites with no such form, which can be most of them, give no value. Two sites that lead to one form count once, and a quantity is over those that have it in all its methods. The methods share their atoms, so they can agree on a difference that is only the sample's scatter."], "members": [{"member": "In:Ga:Zn = 0:1:2, cooled at 30 K/ps", "note": "Over 31 values, with a standard error of about 0.09. In 6, the form lies over another that a wider search found at its site. In 18, the form leaves a lasting rearrangement of the film.", "r²SCAN, whole hole": 532.19, "r²SCAN, half a hole": 532.14, "LAK, whole hole": 532.03}, {"member": "In:Ga:Zn = 1:3:6, cooled at 10 K/ps", "note": "Over 37 values, with a standard error of about 0.08. In 10, the form lies over another that a wider search found at its site. In 20, the form leaves a lasting rearrangement of the film. In 1, the form relaxes to another structure in HSE06.", "r²SCAN, whole hole": 532.11, "r²SCAN, half a hole": 532.0, "LAK, whole hole": 531.98}, {"member": "In:Ga:Zn = 1:1:2, cooled at 30 K/ps", "note": "Over 35 values, with a standard error of about 0.09. In 18, the form leaves a lasting rearrangement of the film. In 1, the form relaxes to another structure in HSE06. In 6, the form lies over another that a wider search found at its site.", "r²SCAN, whole hole": 531.82, "r²SCAN, half a hole": 531.71, "LAK, whole hole": 531.69}, {"member": "In:Ga:Zn = 2:1:2, cooled at 10 K/ps", "note": "Over 31 values, with a standard error of about 0.09. In 12, the form leaves a lasting rearrangement of the film. In 7, the form lies over another that a wider search found at its site.", "r²SCAN, whole hole": 531.7, "r²SCAN, half a hole": 531.56, "LAK, whole hole": 531.6}, {"member": "In:Ga:Zn = 3:1:2, cooled at 10 K/ps", "note": "Over 29 values, with a standard error of about 0.10. In 2, the form lies over another that a wider search found at its site. In 10, the form leaves a lasting rearrangement of the film. In 1, the form relaxes to another structure in HSE06.", "r²SCAN, whole hole": 531.71, "r²SCAN, half a hole": 531.55, "LAK, whole hole": 531.62}], "agreement": {"margin": 0.14, "all methods": {"on_each_member's_sign": {"agree": 5, "disagree": 0}, "on_each_pair's_order": {"agree": 6, "disagree": 0, "too_close_to_tell": 4}}, "r²SCAN, half a hole against r²SCAN, whole hole": {"on_each_member's_sign": {"agree": 5, "disagree": 0}, "on_each_pair's_order": {"agree": 6, "disagree": 0, "too_close_to_tell": 4}, "mean_difference": -0.114, "mean_absolute_difference_as_percent_of_the_mean_size": 0.0, "mean_absolute_difference_in_changes_between_members_as_percent_of_their_mean_size": 18.1}, "LAK, whole hole against r²SCAN, whole hole": {"on_each_member's_sign": {"agree": 5, "disagree": 0}, "on_each_pair's_order": {"agree": 6, "disagree": 0, "too_close_to_tell": 4}, "mean_difference": -0.122, "mean_absolute_difference_as_percent_of_the_mean_size": 0.0, "mean_absolute_difference_in_changes_between_members_as_percent_of_their_mean_size": 12.3}}}, {"quantity": "the mean over a film of the edge of the most changed O within 4 Å at charge 0, in eV", "methods_and_checks": ["Plane-wave PAW DFT in VASP 6.6.1, with the potentials In_d, Ga_d_GW, Zn, O and H, at 450 eV, in a periodic amorphous cell of about 72 metal atoms, made self-consistent at the one k-point (¼, ¼, ¼). Each run begins with a rough one in PBEsol, which in a charged cell gives a BRMIX warning, as it starts from neutral atoms. Every run is a single point at a structure that r²SCAN relaxed in our DFT code, in a cell that a learned potential had quenched. A defect's structure is a minimum from a search about one site. It needn't be the lowest there, nor its charge the stable one. The cell has one defect for about 100 O, and a uniform background cancels any charge. Its O are matched to the perfect film's by the least movement, which also names any vacant site, and a distance from the defect is from the nearest of that site and its H. The O K edge is the absorption of X-rays by one O's 1s electron, in the dipole approximation, as the mean of three polarisations. The cell is made self-consistent, without spin, with a whole 1s electron or half of one taken from that O and from the cell, in the meta-GGA r²SCAN or LAK. With that density held, the empty levels are found at four special k-points. A line's energy is its level, plus the cost in total energy of the whole hole in the same functional, plus one constant for each method, which puts crystalline ZnO's highest peak at 537.6 eV, the median of seven published spectra, which span 1.1 eV. Lines are Gaussians, 1 eV wide at half height, and there are no vibrations or excitations of a second electron. Everything is for 528 to 548 eV. The edge is where the cross-section first reaches 0.25 Mb, the mean energy is weighted by it, and a peak is a maximum that stands out by 3% of the highest. An initial-state shift is the depth of r²SCAN's 1s level with no hole, less the mean in the perfect cell. For that, the levels of the half of the atoms that lie furthest from the defect are aligned with the perfect cell's. The O is the hydroxyl's, or at a vacancy the one within 4 Å whose level the vacancy changes most, up or down. It's compared with the O at the same site of the perfect film. A film's spectrum would be the mean over all its O. In, Ga and Zn count as bonded to O within 2.65, 2.35 and 2.5 Å, and to H within 2.45, 2.2 and 2.25, and H to O within 1.3. At three sites in r²SCAN with a whole hole, a 3×3×3 mesh in place of the four k-points changed the cross-section by 1% on average, and moved the edge and peaks by at most 0.1 eV, though a faint peak can come or go. No larger cell was tried, and no second code has repeated a spectrum. Six measured peaks of crystalline β-Ga₂O₃, In₂O₃ and Mg(OH)₂ were compared with our nearest ones. On the scale that we had fixed beforehand, from the highest peaks of ZnO and MgO, r²SCAN's with a whole hole were 1.0 eV off on average, or 30% of the peaks' spacing, which misses our bar of 15%. That matched different peaks of MgO, so after seeing the spectra we set the scale here on ZnO alone. On it the miss is 0.5 eV (15%) with a whole hole in either functional, which is no fresh test. Half a hole does as well on the oxides, but gives no separate first peak in the hydroxide. The heights weren't checked, and we found no measured spectrum of a film like these or of a defect. Sites with no such form, which can be most of them, give no value. Two sites that lead to one form count once, and a quantity is over those that have it in all its methods. The methods share their atoms, so they can agree on a difference that is only the sample's scatter."], "members": [{"member": "In:Ga:Zn = 0:1:2, cooled at 30 K/ps", "note": "Over 28 values, with a standard error of about 0.10. In 7, the form leaves a lasting rearrangement of the film.", "r²SCAN, whole hole": 532.08, "r²SCAN, half a hole": 531.94, "LAK, whole hole": 532.0}, {"member": "In:Ga:Zn = 1:3:6, cooled at 10 K/ps", "note": "Over 33 values, with a standard error of about 0.10. In 4, the form leaves a lasting rearrangement of the film. In 1, the form lies over another that a wider search found at its site. In 3, the form is shallow in r²SCAN, and may ionise in a larger cell.", "r²SCAN, whole hole": 531.91, "r²SCAN, half a hole": 531.75, "LAK, whole hole": 531.81}, {"member": "In:Ga:Zn = 1:1:2, cooled at 30 K/ps", "note": "Over 32 values, with a standard error of about 0.08. In 6, the form leaves a lasting rearrangement of the film. In 1, the form relaxes to another structure in HSE06. In 1, the form is shallow in r²SCAN, and may ionise in a larger cell.", "r²SCAN, whole hole": 531.91, "r²SCAN, half a hole": 531.78, "LAK, whole hole": 531.83}, {"member": "In:Ga:Zn = 2:1:2, cooled at 10 K/ps", "note": "Over 27 values, with a standard error of about 0.09. In 5, the form is shallow in r²SCAN, and may ionise in a larger cell. In 1, the form leaves a lasting rearrangement of the film.", "r²SCAN, whole hole": 531.86, "r²SCAN, half a hole": 531.7, "LAK, whole hole": 531.8}, {"member": "In:Ga:Zn = 3:1:2, cooled at 10 K/ps", "note": "Over 24 values, with a standard error of about 0.11. In 8, the form is shallow in r²SCAN, and may ionise in a larger cell. In 6, the form leaves a lasting rearrangement of the film.", "r²SCAN, whole hole": 531.59, "r²SCAN, half a hole": 531.38, "LAK, whole hole": 531.53}], "agreement": {"margin": 0.15, "all methods": {"on_each_member's_sign": {"agree": 5, "disagree": 0}, "on_each_pair's_order": {"agree": 7, "disagree": 0, "too_close_to_tell": 3}}, "r²SCAN, half a hole against r²SCAN, whole hole": {"on_each_member's_sign": {"agree": 5, "disagree": 0}, "on_each_pair's_order": {"agree": 7, "disagree": 0, "too_close_to_tell": 3}, "mean_difference": -0.16, "mean_absolute_difference_as_percent_of_the_mean_size": 0.0, "mean_absolute_difference_in_changes_between_members_as_percent_of_their_mean_size": 17.5}, "LAK, whole hole against r²SCAN, whole hole": {"on_each_member's_sign": {"agree": 5, "disagree": 0}, "on_each_pair's_order": {"agree": 7, "disagree": 0, "too_close_to_tell": 3}, "mean_difference": -0.076, "mean_absolute_difference_as_percent_of_the_mean_size": 0.0, "mean_absolute_difference_in_changes_between_members_as_percent_of_their_mean_size": 9.7}}}, {"quantity": "the mean over a film of the mean energy of the most changed O within 4 Å at charge +2, in eV", "methods_and_checks": ["Plane-wave PAW DFT in VASP 6.6.1, with the potentials In_d, Ga_d_GW, Zn, O and H, at 450 eV, in a periodic amorphous cell of about 72 metal atoms, made self-consistent at the one k-point (¼, ¼, ¼). Each run begins with a rough one in PBEsol, which in a charged cell gives a BRMIX warning, as it starts from neutral atoms. Every run is a single point at a structure that r²SCAN relaxed in our DFT code, in a cell that a learned potential had quenched. A defect's structure is a minimum from a search about one site. It needn't be the lowest there, nor its charge the stable one. The cell has one defect for about 100 O, and a uniform background cancels any charge. Its O are matched to the perfect film's by the least movement, which also names any vacant site, and a distance from the defect is from the nearest of that site and its H. The O K edge is the absorption of X-rays by one O's 1s electron, in the dipole approximation, as the mean of three polarisations. The cell is made self-consistent, without spin, with a whole 1s electron or half of one taken from that O and from the cell, in the meta-GGA r²SCAN or LAK. With that density held, the empty levels are found at four special k-points. A line's energy is its level, plus the cost in total energy of the whole hole in the same functional, plus one constant for each method, which puts crystalline ZnO's highest peak at 537.6 eV, the median of seven published spectra, which span 1.1 eV. Lines are Gaussians, 1 eV wide at half height, and there are no vibrations or excitations of a second electron. Everything is for 528 to 548 eV. The edge is where the cross-section first reaches 0.25 Mb, the mean energy is weighted by it, and a peak is a maximum that stands out by 3% of the highest. An initial-state shift is the depth of r²SCAN's 1s level with no hole, less the mean in the perfect cell. For that, the levels of the half of the atoms that lie furthest from the defect are aligned with the perfect cell's. The O is the hydroxyl's, or at a vacancy the one within 4 Å whose level the vacancy changes most, up or down. It's compared with the O at the same site of the perfect film. A film's spectrum would be the mean over all its O. In, Ga and Zn count as bonded to O within 2.65, 2.35 and 2.5 Å, and to H within 2.45, 2.2 and 2.25, and H to O within 1.3. At three sites in r²SCAN with a whole hole, a 3×3×3 mesh in place of the four k-points changed the cross-section by 1% on average, and moved the edge and peaks by at most 0.1 eV, though a faint peak can come or go. No larger cell was tried, and no second code has repeated a spectrum. Six measured peaks of crystalline β-Ga₂O₃, In₂O₃ and Mg(OH)₂ were compared with our nearest ones. On the scale that we had fixed beforehand, from the highest peaks of ZnO and MgO, r²SCAN's with a whole hole were 1.0 eV off on average, or 30% of the peaks' spacing, which misses our bar of 15%. That matched different peaks of MgO, so after seeing the spectra we set the scale here on ZnO alone. On it the miss is 0.5 eV (15%) with a whole hole in either functional, which is no fresh test. Half a hole does as well on the oxides, but gives no separate first peak in the hydroxide. The heights weren't checked, and we found no measured spectrum of a film like these or of a defect. Sites with no such form, which can be most of them, give no value. Two sites that lead to one form count once, and a quantity is over those that have it in all its methods. The methods share their atoms, so they can agree on a difference that is only the sample's scatter."], "members": [{"member": "In:Ga:Zn = 0:1:2, cooled at 30 K/ps", "note": "Over 31 values, with a standard error of about 0.04. In 6, the form lies over another that a wider search found at its site. In 18, the form leaves a lasting rearrangement of the film.", "r²SCAN, whole hole": 538.62, "r²SCAN, half a hole": 538.93, "LAK, whole hole": 538.55}, {"member": "In:Ga:Zn = 1:3:6, cooled at 10 K/ps", "note": "Over 37 values, with a standard error of about 0.04. In 10, the form lies over another that a wider search found at its site. In 20, the form leaves a lasting rearrangement of the film. In 1, the form relaxes to another structure in HSE06.", "r²SCAN, whole hole": 538.57, "r²SCAN, half a hole": 538.85, "LAK, whole hole": 538.51}, {"member": "In:Ga:Zn = 1:1:2, cooled at 30 K/ps", "note": "Over 35 values, with a standard error of about 0.04. In 18, the form leaves a lasting rearrangement of the film. In 1, the form relaxes to another structure in HSE06. In 6, the form lies over another that a wider search found at its site.", "r²SCAN, whole hole": 538.49, "r²SCAN, half a hole": 538.72, "LAK, whole hole": 538.43}, {"member": "In:Ga:Zn = 2:1:2, cooled at 10 K/ps", "note": "Over 31 values, with a standard error of about 0.04. In 12, the form leaves a lasting rearrangement of the film. In 7, the form lies over another that a wider search found at its site.", "r²SCAN, whole hole": 538.44, "r²SCAN, half a hole": 538.62, "LAK, whole hole": 538.39}, {"member": "In:Ga:Zn = 3:1:2, cooled at 10 K/ps", "note": "Over 29 values, with a standard error of about 0.05. In 2, the form lies over another that a wider search found at its site. In 10, the form leaves a lasting rearrangement of the film. In 1, the form relaxes to another structure in HSE06.", "r²SCAN, whole hole": 538.39, "r²SCAN, half a hole": 538.56, "LAK, whole hole": 538.35}], "agreement": {"margin": 0.07, "all methods": {"on_each_member's_sign": {"agree": 5, "disagree": 0}, "on_each_pair's_order": {"agree": 7, "disagree": 0, "too_close_to_tell": 3}}, "r²SCAN, half a hole against r²SCAN, whole hole": {"on_each_member's_sign": {"agree": 5, "disagree": 0}, "on_each_pair's_order": {"agree": 7, "disagree": 0, "too_close_to_tell": 3}, "mean_difference": 0.234, "mean_absolute_difference_as_percent_of_the_mean_size": 0.0, "mean_absolute_difference_in_changes_between_members_as_percent_of_their_mean_size": 64.4}, "LAK, whole hole against r²SCAN, whole hole": {"on_each_member's_sign": {"agree": 5, "disagree": 0}, "on_each_pair's_order": {"agree": 7, "disagree": 0, "too_close_to_tell": 3}, "mean_difference": -0.056, "mean_absolute_difference_as_percent_of_the_mean_size": 0.0, "mean_absolute_difference_in_changes_between_members_as_percent_of_their_mean_size": 11.9}}}, {"quantity": "the mean over a film of the mean energy of the most changed O within 4 Å at charge 0, in eV", "methods_and_checks": ["Plane-wave PAW DFT in VASP 6.6.1, with the potentials In_d, Ga_d_GW, Zn, O and H, at 450 eV, in a periodic amorphous cell of about 72 metal atoms, made self-consistent at the one k-point (¼, ¼, ¼). Each run begins with a rough one in PBEsol, which in a charged cell gives a BRMIX warning, as it starts from neutral atoms. Every run is a single point at a structure that r²SCAN relaxed in our DFT code, in a cell that a learned potential had quenched. A defect's structure is a minimum from a search about one site. It needn't be the lowest there, nor its charge the stable one. The cell has one defect for about 100 O, and a uniform background cancels any charge. Its O are matched to the perfect film's by the least movement, which also names any vacant site, and a distance from the defect is from the nearest of that site and its H. The O K edge is the absorption of X-rays by one O's 1s electron, in the dipole approximation, as the mean of three polarisations. The cell is made self-consistent, without spin, with a whole 1s electron or half of one taken from that O and from the cell, in the meta-GGA r²SCAN or LAK. With that density held, the empty levels are found at four special k-points. A line's energy is its level, plus the cost in total energy of the whole hole in the same functional, plus one constant for each method, which puts crystalline ZnO's highest peak at 537.6 eV, the median of seven published spectra, which span 1.1 eV. Lines are Gaussians, 1 eV wide at half height, and there are no vibrations or excitations of a second electron. Everything is for 528 to 548 eV. The edge is where the cross-section first reaches 0.25 Mb, the mean energy is weighted by it, and a peak is a maximum that stands out by 3% of the highest. An initial-state shift is the depth of r²SCAN's 1s level with no hole, less the mean in the perfect cell. For that, the levels of the half of the atoms that lie furthest from the defect are aligned with the perfect cell's. The O is the hydroxyl's, or at a vacancy the one within 4 Å whose level the vacancy changes most, up or down. It's compared with the O at the same site of the perfect film. A film's spectrum would be the mean over all its O. In, Ga and Zn count as bonded to O within 2.65, 2.35 and 2.5 Å, and to H within 2.45, 2.2 and 2.25, and H to O within 1.3. At three sites in r²SCAN with a whole hole, a 3×3×3 mesh in place of the four k-points changed the cross-section by 1% on average, and moved the edge and peaks by at most 0.1 eV, though a faint peak can come or go. No larger cell was tried, and no second code has repeated a spectrum. Six measured peaks of crystalline β-Ga₂O₃, In₂O₃ and Mg(OH)₂ were compared with our nearest ones. On the scale that we had fixed beforehand, from the highest peaks of ZnO and MgO, r²SCAN's with a whole hole were 1.0 eV off on average, or 30% of the peaks' spacing, which misses our bar of 15%. That matched different peaks of MgO, so after seeing the spectra we set the scale here on ZnO alone. On it the miss is 0.5 eV (15%) with a whole hole in either functional, which is no fresh test. Half a hole does as well on the oxides, but gives no separate first peak in the hydroxide. The heights weren't checked, and we found no measured spectrum of a film like these or of a defect. Sites with no such form, which can be most of them, give no value. Two sites that lead to one form count once, and a quantity is over those that have it in all its methods. The methods share their atoms, so they can agree on a difference that is only the sample's scatter."], "members": [{"member": "In:Ga:Zn = 0:1:2, cooled at 30 K/ps", "note": "Over 28 values, with a standard error of about 0.04. In 7, the form leaves a lasting rearrangement of the film.", "r²SCAN, whole hole": 538.66, "r²SCAN, half a hole": 538.93, "LAK, whole hole": 538.61}, {"member": "In:Ga:Zn = 1:3:6, cooled at 10 K/ps", "note": "Over 33 values, with a standard error of about 0.04. In 4, the form leaves a lasting rearrangement of the film. In 1, the form lies over another that a wider search found at its site. In 3, the form is shallow in r²SCAN, and may ionise in a larger cell.", "r²SCAN, whole hole": 538.61, "r²SCAN, half a hole": 538.82, "LAK, whole hole": 538.56}, {"member": "In:Ga:Zn = 1:1:2, cooled at 30 K/ps", "note": "Over 32 values, with a standard error of about 0.05. In 6, the form leaves a lasting rearrangement of the film. In 1, the form relaxes to another structure in HSE06. In 1, the form is shallow in r²SCAN, and may ionise in a larger cell.", "r²SCAN, whole hole": 538.51, "r²SCAN, half a hole": 538.72, "LAK, whole hole": 538.47}, {"member": "In:Ga:Zn = 2:1:2, cooled at 10 K/ps", "note": "Over 27 values, with a standard error of about 0.06. In 5, the form is shallow in r²SCAN, and may ionise in a larger cell. In 1, the form leaves a lasting rearrangement of the film.", "r²SCAN, whole hole": 538.56, "r²SCAN, half a hole": 538.74, "LAK, whole hole": 538.53}, {"member": "In:Ga:Zn = 3:1:2, cooled at 10 K/ps", "note": "Over 24 values, with a standard error of about 0.05. In 8, the form is shallow in r²SCAN, and may ionise in a larger cell. In 6, the form leaves a lasting rearrangement of the film.", "r²SCAN, whole hole": 538.48, "r²SCAN, half a hole": 538.6, "LAK, whole hole": 538.45}], "agreement": {"margin": 0.09, "all methods": {"on_each_member's_sign": {"agree": 5, "disagree": 0}, "on_each_pair's_order": {"agree": 3, "disagree": 0, "too_close_to_tell": 7}}, "r²SCAN, half a hole against r²SCAN, whole hole": {"on_each_member's_sign": {"agree": 5, "disagree": 0}, "on_each_pair's_order": {"agree": 5, "disagree": 0, "too_close_to_tell": 5}, "mean_difference": 0.198, "mean_absolute_difference_as_percent_of_the_mean_size": 0.0, "mean_absolute_difference_in_changes_between_members_as_percent_of_their_mean_size": 71.7}, "LAK, whole hole against r²SCAN, whole hole": {"on_each_member's_sign": {"agree": 5, "disagree": 0}, "on_each_pair's_order": {"agree": 3, "disagree": 0, "too_close_to_tell": 7}, "mean_difference": -0.04, "mean_absolute_difference_as_percent_of_the_mean_size": 0.0, "mean_absolute_difference_in_changes_between_members_as_percent_of_their_mean_size": 13.0}}}]}